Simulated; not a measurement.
{"formula": "ScMnZn11", "space_group": "C2/m", "property": "magnetic ground state among collinear orders", "method": {"name": "r²SCAN", "program": "dft", "known_error": "On metals of V to Ni other than oxides and halides in our tests, it told rightly whether a magnet has a net moment or is an antiferromagnet in 82 of 96, made strong magnets' net moments 14% too large on average, and gave moments to 13 of 22 that have no magnetic order. Its competing phases and elements may have used any of our builds. Put on one zero, their energies agreed within 0.13 meV per atom in nine of ten, but about one magnetic run in fifty ended in another state."}, "notes": ["The moments are spins alone, and a site's is that within a sphere whose radius is about 0.4 of its atom's shortest bond.", "Plain r²SCAN's moments in the antiferromagnetic metals that we tested were about right where the measured ones are large, but 1 to 2 μB too high where those are about 2 μB or less. Plain r²SCAN also gives moments, small or large, to many metals that have no magnetic order."], "caution": "Some of these results are doubtful; see the notes after them.", "values": {"magnetic_order": "antiferromagnetic", "kind_of_order_is_decided_in_this_method": true, "net_moment_μB_per_formula_unit": 0.0, "site_moments_μB": {"Mn": [3.55, -3.55]}, "list_of_orders": [{"order": "the ground state's order (spins opposed in all of the Mn–Mn pairs at 5.12 Å, 2/3 at 6.64 Å and none at 6.69 Å)", "energy_meV_per_magnetic_atom": -70}, {"order": "spins opposed in none of the Mn–Mn pairs at 5.12 Å, all at 6.64 Å and all at 6.69 Å", "energy_meV_per_magnetic_atom": -62}, {"order": "spins opposed in all of the Mn–Mn pairs at 5.12 Å, 1/3 at 6.64 Å and all at 6.69 Å", "energy_meV_per_magnetic_atom": -41}, {"order": "spins opposed in none of the Mn–Mn pairs at 5.12 Å, 2/3 at 6.64 Å and none at 6.69 Å", "energy_meV_per_magnetic_atom": -6.1}, {"order": "parallel spins", "energy_meV_per_magnetic_atom": 0}]}, "structure": {"cell": {"a": 5.09, "b": 12.307, "c": 6.63, "beta": 111.85}, "sites": [["Sc", "2a", 0, 0, 0], ["Mn", "2c", 0, 0, 0.5], ["Zn", "2d", 0, 0.5, 0.5], ["Zn", "4e", 0.25, 0.25, 0], ["Zn", "8j", 0.1087, 0.3924, 0.214], ["Zn", "8j", 0.1653, 0.1746, 0.3507]], "relaxed_in": "r²SCAN", "starting_structure": "a calculated one from the Alexandria database"}, "ground_state": {"method": "r²SCAN", "program": "dft", "energy_above_hull_meV_per_atom": 24}, "notes_on_the_results": {"notes": ["By their coarse meshes of k-points, the list's energies can be several meV off.", "Spins are opposed in all of the Mn–Mn pairs at 5.09 Å and in all at 6.63 Å. The spins form alternating (1 1 −1) layers, 4.4 Å apart.", "This is the lowest state found from six collinear starts. The list's distances and energies, per Mn, are from rougher runs with fewer k-points, on the structure relaxed from parallel spins. With the two compared states relaxed and with the full k-points, this state lies 73 meV per Mn below parallel spins. The list leaves out further states, from +0.1 up.", "By our own fit to the orders' energies, the couplings compete. So a non-collinear order, which this search leaves out, is likely to be lower."]}}